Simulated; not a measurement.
{"formula": "Zn5Se4S", "space_group": "R3m", "property": "point defect", "of": {"defect": "V on Zn's site", "site": ["Zn", "3a", 0, 0, 0.1978]}, "method": {"name": "r²SCAN supercell at one k-point, searched from several starting structures in PBEsol, corrected for its size, and set against HSE06's band edges", "program": "VASP 6.6.1, with our DFT code for the band edges and the permittivity, and pydefect 0.10.1 for the correction", "known_error": "Twenty-nine levels of Ti to Cu, nearly all in tetrahedral semiconductors, were 0.2 eV from measured ones on average, but both in gaps of over 3.5 eV were 0.8 too high; formation energies were 0.5 eV off for Schottky and Frenkel pairs, nearly all in halides, and a like calculation of neutral oxygen vacancies was 0.8 eV off."}, "notes": ["Where V has a partly filled d or f shell, its levels are less sure, since r²SCAN misplaces such a shell.", "The remaining notes are on the crystal's structure and ground state.", "The gap in r²SCAN is typically 20 to 30% too narrow, by our tests."], "caution": "Some of these results are doubtful; see the notes after them.", "structure": {"cell": {"a": 3.967, "c": 48.6}, "sites": [["Zn", "3a", 0, 0, 0], ["Zn", "3a", 0, 0, 0.1978], ["Zn", "3a", 0, 0, 0.3956], ["Zn", "3a", 0, 0, 0.5988], ["Zn", "3a", 0, 0, 0.7968], ["Se", "3a", 0, 0, 0.1474], ["Se", "3a", 0, 0, 0.5484], ["Se", "3a", 0, 0, 0.7464], ["Se", "3a", 0, 0, 0.9495], ["S", "3a", 0, 0, 0.3476]], "relaxed_in": "r²SCAN", "starting_structure": "a calculated one from the Materials Project"}, "values": {"host_band_gap_eV": 2.45, "stable_charges": [1, 0], "transition_levels": [{"charges": "+1/0", "above_valence_band_eV": 1.45, "below_conduction_band_eV": 1.0}], "formation_energy_with_fermi_level_at_valence_band_top_eV": {"+3": 0.71, "+2": 0.24, "+1": 0.0, "0": 1.46, "-1": 4.46}, "formation_energy_with_fermi_level_in_mid_gap_eV": 1.23, "growth_for_these_energies": {"favours_the_defect": "most", "chemical_potentials_from_elements_at_0_K_eV": {"V": -0.68, "Zn": 0.0}, "in_equilibrium_with": ["the phases into which the crystal would decompose, in its place", "solid ZnSe from the Materials Project", "solid VS from the Materials Project"]}, "unpaired_electrons": {"+1": 2, "0": 3}, "capture_of_a_carrier": {"charge_before": 0, "captures": "hole", "zero_phonon_line_eV": 1.45, "relaxation_energy_eV": 0.42, "mean_phonon_energy_meV": 22, "huang_rhys_factor": 18.8, "classical_barrier_to_nonradiative_capture_eV": 0.65, "emission_peak_if_radiative_eV": 1.04, "emission_width_at_300_K_eV": 0.36}}, "ground_state": {"method": "r²SCAN", "program": "our DFT code", "energy_above_hull_meV_per_atom": 8, "magnetic_order": "none"}, "repeats": [{"of": "the study of a defect", "report": ["With r²SCAN, our DFT code recomputed the charge states that are stable or nearly so, on VASP's structures, with its own PAW files and elemental energies. The conditions of growth, the permittivity and HSE06's shift of the band edges weren't recomputed. Our DFT code's orbitals weren't examined, so VASP's runs decide which states count, and which of them move with a band edge. VASP's values are in brackets. Counting from the valence-band top, it has (+1/0) at 1.46 eV (1.45 eV). The defect's formation energy in mid-gap is 1.22 eV (1.23 eV), and its emission peaks at 1.04 eV (1.04 eV). The band is 0.36 eV wide (0.36 eV) at 300 K, but that keeps the phonons' energy from VASP's forces. The light is that of the transition that was picked from VASP's levels, and its relaxation is 0.42 eV (0.42 eV).", "VASP finds no acceptor level, and the states that our DFT code repeated give none."], "run_times": {"this_calculation": ["Our DFT code, r²SCAN single point, 5 runs (70 atoms, 1 k-point): from 48 s to 3.0 min (spin-polarised, charged cell) on 4 vCPUs (AMD EPYC), summing to 10 min.", "pydefect, finite-size charge corrections, 3 runs: 2 s each on 4 vCPUs (AMD EPYC), summing to 6 s.", "Our DFT code, r²SCAN single point with band energies (10 atoms, 100 k-points, bands at 26 k-points): 17 s on 4 vCPUs (AMD EPYC).", "Together these used 41 vCPU-minutes."]}}], "notes_on_the_results": {"notes": ["Charges from +3 to −3 were calculated, in a supercell of 70 atoms whose images lie 10.5 Å apart. There, at one mean-value k-point, away from Γ, VASP relaxed 40 defect structures with PBEsol, and then, with r²SCAN, the best at each charge that the defect held. A relaxation stops, often at its first step in the second functional, once it is predicted to gain under 4 meV more in the first or 8 meV in the second, and that gain is counted. One that runs out of steps may have up to 50 meV left. The size correction (after Kumagai and Oba) uses a static permittivity of 9.3 to 9.4 by axis. Of three sites it is on the one that is lowest at a charge of +3, by 0.02 and 0.17 eV in PBEsol. Its other charges were started only there, and on another site its levels may differ. Of the five sites that Zn has, only three were calculated.", "Aligned by the mean electrostatic potential, HSE06's valence-band top lies 0.34 eV below r²SCAN's, and its conduction-band bottom 0.22 eV above r²SCAN's, whose gap is 1.89 eV with the supercell's settings. Unless it is said below, a deep level stays put while those edges move, so its depth changes by that edge's shift.", "At a charge of +1, with two unpaired electrons and 90% of the atoms' spin on one V, it has 4 Se at 2.46 Å, where Zn had 4 Se at 2.44 Å. At a charge of 0, with three unpaired electrons and 94% of the atoms' spin on one V, it has 4 Se at 2.54 Å, where Zn had 4 Se at 2.44 Å.", "These energies put the crystal 8 meV per atom above its competing phases of other formulas, which is within the functional's error, so it is taken as level with them, which narrows the chemical potentials' range or fixes them.", "At a charge of 0 the defect can capture a hole from the valence-band top, which frees 1.45 eV. The atoms then move, by 3.3 amu^½ Å in mass-weighted distance, and give 0.42 eV to phonons, so the emission peaks at 1.04 eV. Of that relaxation, 0.08 eV is the correction for the cell's size, mostly for the ions' polarisation beyond it. The motion and its forces are only those within the cell. By the forces that set off that motion, the phonons' mean energy is 22 meV, and so the Huang–Rhys factor is 19. That makes the band 0.23 eV wide at half its height in the cold, and 0.36 eV at 300 K. The two states' parabolas cross 0.65 eV up, which is the classical barrier to capture without light. Any error in HSE06's gap passes into these energies. Stiff modes rule the phonons' mean energy, so the Huang–Rhys factor is a lower bound. This isn't the light of a transition within V's own d or f shells, which wasn't calculated. In our tests in GaN, this method's emission peaks were 0.15 to 0.9 eV too low.", "With the Fermi level at the valence-band top, the formation energy is 12.91 eV at a charge of −3. By these runs that charge is never stable, and in a larger cell the defect may not keep it.", "Only the nearest neighbours are listed, so longer bonds may be left out. HSE06 often makes so wide a gap too narrow, by a few tenths of an eV or, in the widest, by over 2 eV, so levels may lie further from one edge or both than is given, and one just inside the true gap may be missed. The edges' error also passes into the formation energies of charged states, and of those with a shallow or localised carrier."]}, "run_times": {"this_property": ["Our DFT code, r²SCAN single point (10 atoms, 49 k-points): 9 s on 4 vCPUs (AMD EPYC).", "Our DFT code, HSE06 single point (10 atoms, 49 k-points): 25 s on 16 vCPUs (AMD EPYC).", "Our DFT code, r²SCAN single point with band energies (10 atoms, 100 k-points, bands at 4 k-points): 13 s on 4 vCPUs (AMD EPYC).", "Our DFT code, r²SCAN DFPT Γ-point phonons, permittivity and Born charges with their ground state (10 atoms, 100 k-points, further k-points of its own for the field's response): 76 s on 16 vCPUs (AMD EPYC).", "pydefect, finite-size charge corrections, 44 runs: 2 to 5 s each on 4 vCPUs, summing to 1.9 min.", "Its runs, timed or not, include those on the perfect crystal, and any on an element, but not those behind its hull of competing phases."]}}